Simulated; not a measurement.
{"step": "CHCCHC* → CHCCH* + C*", "face": "Ir(111)", "about": "Part of a network of reactions for the thermal atomic layer deposition of Ir on itself. The slab was cut from the crystal at rev-vdW-DF2's lattice (a = 3.859 Å), and is 11.1 Å thick, with its lowest 67% of atoms held. In rev-vdW-DF2's tests of this slab with Cl, CO and an adatom, a finer k-mesh than the energies' moved an energy of adsorption by up to 0.02 eV (1.0%), a wider cell (where the site was the same) by 0.05 eV (2.3%), and more held layers by 0.06 eV (2.9%), where the percentages are of those energies' mean size.", "method": "Plane-wave PAW DFT in our DFT code. rev-vdW-DF2 made the structures and vibrations, from starts that learned potentials proposed, and r²SCAN+rVV10, optB88-vdW and RPBE are single points on those structures. optB88-vdW is close kin to rev-vdW-DF2, so their agreement shows little, and RPBE has no dispersion, so it binds large fragments too weakly. A star marks what is adsorbed. Each fragment is alone in its cell on a clean face, where a film that grows is crowded and rough. Energies are electronic, with no zero-point energy unless they say so. The slab is Ir96, with its lowest 64 atoms held, in a cell of 1.03 nm² by 27.5 Å, with a dipole correction. Its k-mesh is 2×2 shifted for structures and 3×3 shifted for energies, which are extrapolated from a Gaussian smearing of 0.2 eV. Each energy had a search for lower electronic states. rev-vdW-DF2's also tested for a magnet, and the other methods have spin only where it found one. Wavenumbers are with the slab held still, so by the reduced mass the stretch of a bond to one of its atoms is too low, by up to about half where that atom is much the lighter. Reactants and products are each at their lowest found, and apart, from runs that aren't among those timed here. Atoms count as bonded within 1.22 times the sum of their covalent radii plus 0.1 Å, and hollows of different stacking aren't told apart.", "search": "The learned potential PET-MAD began 18 scans and 40 guesses with the bonds half made, and refined the lowest, which it also tried at 24 other places. Another learned potential climbed from 32 copies of the lowest tops. DFT tried 2 of the lowest paths, and a lower one may exist. Moves between sites and conformers are taken to be faster than the step. One calculator jumped between all these structures, which is the likely cause of any warning on its trajectory's energy.", "known_errors": ["Against 15 barriers of small molecules on Ru, Rh, Ir and NiAl, derived from measurements (three are those of functionals that match molecular beams, one of them RPBE), the mean absolute error was 0.41 eV (46% of the mean size) in rev-vdW-DF2, 0.50 (55%) in r²SCAN+rVV10, 0.35 (39%) in optB88-vdW and 0.16 (18%) in RPBE. On average rev-vdW-DF2 put the 7 from the gas 0.56 eV (77%) too low, the 5 splittings on the surface 0.29 eV (31%) too low and the 3 recombinations 0.28 eV (22%) too high. In rev-vdW-DF2, 29 differences between them of over 0.2 eV (0.87 on average) were 58% off, and 86% had the right sign. So rev-vdW-DF2 missed our pass mark (0.2 eV and 25%, with differences under 50% off and 85% right in sign). RPBE met it. Trends between faces are barely tested. No measured case had a halogen, a precursor or a large ligand, or was on Mo or a silicide.", "A random 162 steps were searched again on PET-MAD alone, about three times as hard and from another seed. In rev-vdW-DF2 its top was over 0.1 eV lower (about 14% of a typical barrier) in 24, and that much higher in 11. Only 10 of the lower ones were converged saddles that lead to the products, and those were at most 0.5 eV lower.", "As a test of the program alone, VASP made r²SCAN+rVV10 single points on the same structures for 1099 steps of smaller fragments without spin. Its barriers differed from our DFT code's by a mean 0.004 eV (0.6% of their mean size), and by at most 0.03."], "outcome": "The top is a saddle that was converged on DFT's forces, with a negative curvature along its mode. DFT relaxations from its two sides gave the structures before and after it. Those could stop at 0.05 eV/Å, so either may be a shelf and no true minimum.", "top_above_the_reactants_eV": {"rev-vdW-DF2": 1.58, "r²SCAN+rVV10": 1.7, "optB88-vdW": 1.57, "RPBE": 1.59, "range": "0.13 eV, 8% of their mean size (0.13 eV without RPBE)"}, "reaction_energy_eV": {"rev-vdW-DF2": 0.14, "r²SCAN+rVV10": 0.07, "optB88-vdW": 0.16, "RPBE": 0.17, "range": "0.10 eV, 74% of their mean size (0.09 eV without RPBE)", "signs": "agree"}, "rates": {"about": "By transition-state theory, at kT/h over the highest in free energy of the top and the two sides, with no tunnelling, diffusion or count of equivalent paths. Where two fragments meet, a constant is per site, and is to be multiplied by both coverages. The adsorbate's atoms vibrate harmonically on a rigid slab, with imaginary modes and those under 50 cm⁻¹ raised to that, which understates the entropy of what is loosely bound.", "°C": [200, 300, 400], "forward": {"rev-vdW-DF2_zero_point_change_to_the_top_eV": -0.1, "rev-vdW-DF2_prefactor_over_the_top_at_300_°C_per_s": "9.2e+12", "log10_rate_constant_per_s": {"rev-vdW-DF2": [-2.9, -0.1, 1.9], "r²SCAN+rVV10": [-4.2, -1.1, 1.0], "optB88-vdW": [-2.8, 0.0, 2.0], "RPBE": [-3.1, -0.2, 1.8], "range": [1.4, 1.1, 1.0], "range_without_RPBE": [1.4, 1.1, 1.0]}}, "backward": {"rev-vdW-DF2_zero_point_change_to_the_top_eV": -0.05, "rev-vdW-DF2_prefactor_over_the_top_at_300_°C_per_s": "7.4e+12", "log10_rate_constant_per_s": {"rev-vdW-DF2": [-2.0, 0.7, 2.5], "r²SCAN+rVV10": [-4.0, -1.1, 1.0], "optB88-vdW": [-1.7, 0.9, 2.7], "RPBE": [-1.8, 0.8, 2.6], "range": [2.3, 2.0, 1.7], "range_without_RPBE": [2.3, 2.0, 1.7]}}}, "in_rev-vdW-DF2": {"apart": {"CHCCHC*": "C to 3 Ir; C to 1 Ir; C to 2 Ir (×2)", "CHCCH*": "C to 2 Ir (×3)", "C*": "C to 3 Ir"}, "along_the_path": {"before": {"eV_against_the_top_on_the_structures_mesh": -1.56, "parting_C1–C2_Å": 1.45, "bonded": "C to 3 Ir; C to 1 Ir; C to 2 Ir (×2)"}, "top": {"eV_against_the_top_on_the_structures_mesh": 0.0, "parting_C1–C2_Å": 2.09, "bonded": "C to 3 Ir; C to 1 Ir; C to 2 Ir (×2)"}, "after": {"eV_against_the_top_on_the_structures_mesh": -1.0, "parting_C1–C2_Å": 2.97, "bonded": "C to 3 Ir; C to 2 Ir (×3)"}}, "at_the_top": {"bonds_to_the_slab_Å": {"C1–Ir(s)": [1.94, 2.02, 2.02], "C2–Ir(s)": [2.04], "C4–Ir(s)": [2.02, 2.23], "C5–Ir(s)": [2.08, 2.16]}, "own_bonds_Å": {"C2–H3": 1.09, "C2–C4": 1.43, "C4–C5": 1.44, "C5–H6": 1.1}, "bader_charge_e": -0.73, "bader_charges_e": {"C1": -0.43, "C2": -0.1, "H3": 0.11, "C4": -0.21, "C5": -0.19, "H6": 0.09}, "work_function_eV": {"clean": 5.75, "with_it": 5.18}, "d_band_centre_of_the_bonded_atoms_when_clean_eV": -2.13, "largest_move_of_a_slab_atom_Å": 0.2, "wavenumbers_cm-1": "436i 291 307 315 399 488 512 547 558 628 676 758 916 1017 1078 1268 3029 3081", "structure_Å": "C1 0.00 0.00 1.22; C2 -1.35 -1.42 1.93; H3 -1.71 -1.00 2.87; C4 -1.19 -2.80 1.59; C5 -1.87 -4.06 1.74; H6 -2.43 -4.37 2.63; Ir(s) -1.52 -0.64 0.05; Ir(s) -0.08 1.70 0.14; Ir(s) 1.39 -0.71 0.07; Ir(s) 0.02 -3.07 0.00; Ir(s) -2.85 -3.04 0.12; Ir(s) -1.43 -5.37 0.19"}}, "run_times": ["a search for a fragment's poses with the learned potential PET-MAD (102 atoms): 473 s on 16 vCPUs (AMD EPYC).", "a search for a step's saddles with the learned potential PET-MAD (102 atoms): 1,179 s on 16 vCPUs (Intel Xeon).", "rev-vdW-DF2 search for a saddle and its ends in our DFT code, with the learned potential PET-MAD choosing the steps (102 atoms): 792 s on 16 vCPUs (AMD EPYC).", "rev-vdW-DF2 relaxation of a slab in our DFT code (96 atoms): 58 s on 16 vCPUs (AMD EPYC).", "rev-vdW-DF2 single point on a slab in our DFT code, with a search for lower electronic states, 3 runs (96 to 102 atoms): 30 to 679 s each on 16 vCPUs (AMD EPYC).", "r²SCAN+rVV10 single point on a slab in our DFT code, with a search for lower electronic states, 2 runs (96 to 102 atoms): 206 to 355 s each on 16 vCPUs (AMD EPYC).", "optB88-vdW single point on a slab in our DFT code, with a search for lower electronic states, 2 runs (96 to 102 atoms): 52 to 136 s each on 16 vCPUs (AMD EPYC, Intel Xeon).", "RPBE single point on a slab in our DFT code, with a search for lower electronic states, 2 runs (96 to 102 atoms): 39 to 67 s each on 16 vCPUs (AMD EPYC).", "searches for saddles and their ends with a learned potential, and not DFT (102 atoms): 8 s on one shared H100.", "rev-vdW-DF2 force constants of an adsorbate by finite differences in our DFT code (102 atoms): 895 s on 16 vCPUs (AMD EPYC)."]}